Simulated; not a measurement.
{"property": "capture of carriers at a defect's level", "host": "zinc-blende GaAs", "formula": "GaAs", "space_group": "F-43m", "defect": "S on a site of As next to Si on a site of Ga", "symbol": "S_As–Si_Ga", "level": "(+1/0)", "series": ["Capture at the levels of S_As–Si_Ga in zinc-blende GaAs", "Capture at the (+1/0) level of S_As in zinc-blende GaAs, alone and with a neighbouring defect", "Capture at the (+1/0) level of Si_Ga in zinc-blende GaAs, alone and with a neighbouring defect"], "method": "Every value is calculated by DFT, and not measured, in our plane-wave PAW DFT code. Each is under its method's name: the screened hybrid HSE06; DD-r²SCAN, which is r²SCAN with a share of 1/ε∞ = 0.086 of unscreened exact exchange; the middle-range hybrid HISS; or plain r²SCAN, whose gap is too narrow. The cell has 216 sites, on r²SCAN's lattice, with one mean-value k-point and smooth cutoffs centred on 300 eV (HSE06 and HISS) and 360 eV (DD-r²SCAN and r²SCAN). The defect's runs and the band edges take large frozen cores for As. Each charge's start came from a search of many sites, shapes and spins in r²SCAN and HSE06, on an earlier build. HSE06 relaxed those starts. To find two states that a downhill path joins, one charge's structure is then given the other charge and relaxed. Each method relaxed both states at those spins, and followed each along the line through the minima, with closed shells kept unpolarised. Lower electronic states were searched for at both minima's structures, and not at the other points. The points take a looser SCF tolerance than the default, which moved a test's energy by under 0.2 meV. Where the carrier leaves its orbital on the defect, the difference of the two curves is extended as a straight line. Levels have Kumagai and Oba's correction (Phys. Rev. B 89, 195205), and count from that method's own band edges. The ions beyond the cell are added, as a second vibration that a point charge displaces, to the relaxation energies, Huang–Rhys factors, light, barriers and cross-sections. Cross-sections follow Alkauskas, Yan and Van de Walle (Phys. Rev. B 90, 075202), on each method's anharmonic curves. All take HSE06's electron–phonon coupling with the bands within 26 meV of the edge, uncorrected for the cell's charge, and a point charge's Sommerfeld factor at HSE06's harmonic mean mass. That analysis is by our own code. There is no spin–orbit coupling, dispersion term, vibrational entropy or narrowing of the gap by vibrations.", "lab_check": {"result": "This kind missed most of the marks that were set before it was compared with measurements. Only its levels passed. The figures are HSE06's, mostly for Si, Ge and GaN, and no gate oxide or silicon nitride was checked.", "levels": "Passed in HSE06 and DD-r²SCAN, and missed in the other two. 55 of 57 were found, and missed by 0.13 eV on average (10% of the gap), and by up to 0.67. DD-r²SCAN's missed by 0.13, HISS's by 0.18 and r²SCAN's by 0.28. Differences within a host missed by 0.14 eV, which is 90% of their mean size, though those over 0.2 eV had the right sign in 93% of pairs. The only three in oxides (Ga₂O₃ and ZnO) were all about 0.4 eV too shallow (34 to 71% of their depth). HSE06's gaps of GaN and AlN are 8% too narrow, and the other hybrids' 5 to 16% too wide. Oxides' gaps may be further off.", "relaxation_energies": "Missed. 20 were too large by 0.17 eV on average (53% of the measured mean), as an offset and not a factor, and the other hybrids' were larger still. In GaN about 0.07 eV of that comes from how the measured ones are defined. Changes within a host were good to 28%, and those over 0.1 eV had the right sign in 96% of pairs. Ten phonon energies were 37% too low, largely as they leave out the ions beyond the cell.", "light": "Missed. All 16 energies were too low, by 0.45 eV on average (17%; DD-r²SCAN's missed by 12% and HISS's by 11%) and by up to 1.3 in ZnO, though changes over 0.2 eV within a host all had the right sign. Ten widths in GaN were within 11% on average, but their order was unreliable.", "cross_sections": "Missed badly. 30 of 44 got a value. The 16 that release under three times their relaxation energy were off by a median factor of 10, and by up to 10⁵. The other 14 were off by a median factor of about 6,000, and by up to 10¹⁰ or more, nearly all too low, as were all 7 at attractive centres.", "barriers": "Missed. The cross-sections' own had a value for only 11, which missed by 0.02 eV on average, or as much as their size. Of the 16 classical barriers on the curves, 8 were under 0.1 eV, and the rest were 0.12 to 2.3 eV. So a high barrier or a small cross-section here doesn't show that the real capture is slow."}, "known_error": "A random sample, of 69 levels of 25 defects, was repeated in HSE06 in a cell about twice as large, at one k-point. In gaps over 2 eV the levels moved by 0.3% of the gap on average, the relaxation energies by 1.5% of their mean and the barriers by 5% of theirs. In narrower gaps those were 1.3%, 7% and 27%, the last mostly in a few cases. Cross-sections typically moved under twofold, but at worst by over 10⁵ (in Ge). By the later, fuller set of those repeats, about one in nine distances between the minima, and one in seven Huang–Rhys factors, moved by 10% or more. Searching 26 crossings in all coordinates changed their barriers by about 20% of their mean, and lowered 5 by over 0.1 eV. In a small cell, VASP's HSE06 repeated 172 sums of the two relaxation energies to 0.3% of their mean in the wider gaps, and to 0.5% in the narrower. In one more it ended in another electronic state, and was 55% higher. A barrier that rests on an extended curve is rough. Searching 61 defects again, with three times the random moves, found a lower state at 7 of their 183 stable charges (4%).", "definitions": "Q is the mass-weighted distance along the straight line from the higher charge's minimum (x = 0) to the lower's (x = 1). A charge's relaxation energy is its energy at the other's structure above its own minimum. Its phonon energy is from the cell's curvature along Q about that minimum, and its Huang–Rhys factor counts the phonons in its relaxation. A barrier on the curves is the least classical energy at which the two states meet, with the carrier at its band's edge. Tunnelling or a crossing off the line can make a real activation energy far lower, and a repulsive centre's field adds to it. Marcus's is (released − λ)²/4λ, for the mean relaxation energy λ, where the two are within twofold. A capture is inverted if it releases more than the final charge's relaxation energy. Light's energies are vertical ones, between the level and that band's edge. They're given where they lie in the gap and both charges keep the carrier on the defect, and don't show that it glows. A width is at half height, for a Gaussian. It takes one vibration along the line for all those in the cell, and so is narrower than they would give wherever soft and stiff ones both take part. A cross-section is for direct capture by many phonons alone, into one final structure, and is the coefficient over √(3kT/m), with the density-of-states mass. It leaves out capture through excited or hydrogen-like states, other vibrations, Auger capture and light, so a real one can be far larger. The carrier is taken to be in its band, though many oxides trap holes by themselves. A host's atom between the sites, with an empty site beside it, has sometimes just swung aside by about 1 Å, with its bonds whole. A small v is a vacancy.", "notes_with_values_in_HSE06_unless_they_name_another_method": ["Some of these results are doubtful; see the notes after them."], "band_gap_eV": {"HSE06": 1.35, "DD-r²SCAN": 1.35, "HISS": 1.72, "r²SCAN": 0.96}, "level_above_valence_band_eV": {"HSE06": 1.02, "DD-r²SCAN": 1.08, "HISS": 1.23, "r²SCAN": 0.87}, "distance_between_the_minima_u½Å": {"HSE06": 3.95, "DD-r²SCAN": 3.78, "HISS": 3.71, "r²SCAN": 3.75}, "longest_move_of_an_atom_Å": {"HSE06": 0.53, "DD-r²SCAN": 0.5, "HISS": 0.49, "r²SCAN": 0.5}, "part_of_each_relaxation_energy_from_ions_beyond_the_cell_eV": 0.01, "states": [{"charge": 1, "net_spin_μB": 1, "structure_in_HSE06": "One S lies on a 4-fold site of As, with 3 Ga at 2.39 to 2.40 Å and 1 Si at 2.84 Å. One Si lies on a 4-fold site of Ga, with 3 As at 2.38 Å and 1 S at 2.84 Å. Those two atoms are 2.84 Å apart.", "relaxation_energy_eV": {"HSE06": 0.56, "DD-r²SCAN": 0.53, "HISS": 0.58, "r²SCAN": 0.49}, "phonon_energy_meV": {"HSE06": 18, "DD-r²SCAN": 18, "HISS": 19, "r²SCAN": 17}, "Huang_Rhys_factor": {"HSE06": 31.0, "DD-r²SCAN": 29.0, "HISS": 30.0, "r²SCAN": 28.0}}, {"charge": 0, "net_spin_μB": 0, "structure_in_HSE06": "One S lies 0.79 Å from a 4-fold site of As, with 3 Ga at 2.33 to 2.34 Å. One Si lies on a 4-fold site of Ga, with 3 As at 2.43 to 2.44 Å and 1 S at 3.11 Å. Those two atoms are 3.11 Å apart.", "relaxation_energy_eV": {"HSE06": 0.37, "DD-r²SCAN": 0.35, "HISS": 0.42, "r²SCAN": 0.29}, "phonon_energy_meV": {"HSE06": 15, "DD-r²SCAN": 15, "HISS": 16, "r²SCAN": 14}, "Huang_Rhys_factor": {"HSE06": 25.0, "DD-r²SCAN": 23.0, "HISS": 25.0, "r²SCAN": 20.0}}], "electron_capture": {"reaction": "S_As–Si_Ga(+1) + e⁻ → S_As–Si_Ga(0)", "centre": "attractive", "energy_released_eV": {"HSE06": 0.33, "DD-r²SCAN": 0.27, "HISS": 0.49, "r²SCAN": 0.09}, "barrier_on_the_curves_eV": {"HSE06": 0.0, "DD-r²SCAN": 0.01, "HISS": 0.01, "r²SCAN": 0.06}, "Marcus's_barrier_eV": {"HSE06": 0.01, "DD-r²SCAN": 0.02, "HISS": 0.0, "r²SCAN": 0.06}, "emitted_light_eV": {"HISS": 0.07}, "absorbed_light_that_frees_the_carrier_eV": {"HSE06": 0.88, "DD-r²SCAN": 0.8, "HISS": 1.06, "r²SCAN": 0.58}, "direct_multiphonon_cross_section_at_300_K_cm²": {"HSE06": 2.2e-13, "DD-r²SCAN": 1.4e-13, "HISS": 2.4e-13, "r²SCAN": 1.3e-14}, "its_range_among_the_hybrids_in_decades": 0.2, "in_HSE06": {"coupling_eV_per_u½Å": 0.039, "coupling_taken_at": "S_As–Si_Ga(0)", "Sommerfeld_factor_at_300_K": 3.2, "coefficient_at_300_K_cm³_per_s": 1e-05, "cross_section_cm²": {"150 K": 5.4e-13, "450 K": 1.3e-13}, "its_activation_energy_near_300_K_eV": -0.03}}, "hole_capture": {"reaction": "S_As–Si_Ga(0) + h⁺ → S_As–Si_Ga(+1)", "centre": "neutral", "energy_released_eV": {"HSE06": 1.02, "DD-r²SCAN": 1.08, "HISS": 1.23, "r²SCAN": 0.87}, "barrier_rests_on_an_extended_curve_in": "HSE06, DD-r²SCAN, HISS and r²SCAN", "barrier_on_the_curves_eV": {"HSE06": 0.09, "DD-r²SCAN": 0.13, "HISS": 0.19, "r²SCAN": 0.06}, "Marcus's_barrier_eV": {"HSE06": 0.17, "DD-r²SCAN": 0.23, "HISS": 0.27, "r²SCAN": 0.14}, "emitted_light_eV": {"HSE06": 0.47, "DD-r²SCAN": 0.55, "HISS": 0.65, "r²SCAN": 0.38}, "its_width_at_0_K_eV": {"HSE06": 0.23, "DD-r²SCAN": 0.23, "HISS": 0.25, "r²SCAN": 0.22}, "absorbed_light_that_frees_the_carrier_eV": {"HISS": 1.64}, "direct_multiphonon_cross_section_at_300_K_cm²": {"HSE06": 1.3e-15, "DD-r²SCAN": 3.2e-16, "HISS": 5.1e-17, "r²SCAN": 2.9e-15}, "its_range_among_the_hybrids_in_decades": 1.4, "in_HSE06": {"coupling_eV_per_u½Å": 0.013, "coupling_taken_at": "S_As–Si_Ga(+1)", "Sommerfeld_factor_at_300_K": 1.0, "coefficient_at_300_K_cm³_per_s": 2e-08, "cross_section_cm²": {"150 K": 2.1e-16, "450 K": 2.5e-15}, "its_activation_energy_near_300_K_eV": 0.05}}, "agreement_between_methods": {"the_level_lies": {"in the gap's upper half": "HSE06, DD-r²SCAN, HISS and r²SCAN"}, "the_lower_barrier_on_the_curves_is": {"the electron's": "HSE06, DD-r²SCAN and HISS", "neither, within 0.05 eV or both too high": "r²SCAN"}, "the_electron's_capture_is": {"not inverted": "HSE06, DD-r²SCAN and r²SCAN", "inverted": "HISS"}, "the_hole's_capture_is": {"inverted": "HSE06, DD-r²SCAN, HISS and r²SCAN"}, "range_of_λ_among_the_hybrids_as_percent_of_its_mean": 11}, "atoms_in_HSE06": {"orbital_that_takes_the_carrier": "By Löwdin's projections at x = 0.4 and one k-point, which can make like atoms differ, it has 44% on Si1 (mostly p) and 13% on S1 (mostly p), and 8% on the half of the atoms that is furthest from the defect.", "bonds_and_near_distances_that_change_most_Å_from_+1_to_0": ["S1–Si1 2.84 → 3.11", "As3–Si1 2.382 → 2.442", "Ga1–S1 2.392 → 2.335", "Ga2–S1 2.392 → 2.335", "As1–Si1 2.378 → 2.435", "As2–Si1 2.378 → 2.434", "Ga3–S1 2.396 → 2.340"], "columns": "atom | place at x = 0, in Å from the defect's middle | move to x = 1, in Å | moments at x = 0 and 1, in μB | Bader charges likewise", "nearest_atoms": ["S1 | 0.82 -0.82 -0.83 | 0.31 -0.31 -0.31 | 0.16 0.00 | -0.96 -1.01", "Si1 | -0.82 0.82 0.83 | 0.15 -0.15 -0.14 | 0.39 0.00 | 1.00 0.75", "As1 | 0.59 2.18 2.18 | -0.06 0.00 -0.01 | 0.06 0.00 | -0.87 -0.86", "As2 | -2.18 -0.59 2.18 | 0.00 0.06 -0.01 | 0.06 0.00 | -0.87 -0.86", "As3 | -2.17 2.17 -0.59 | 0.01 -0.01 0.06 | 0.06 0.00 | -0.87 -0.86", "Ga1 | 2.13 0.69 -2.14 | 0.03 0.00 -0.04 | 0.01 0.00 | 0.92 0.94", "Ga2 | -0.69 -2.13 -2.14 | 0.00 -0.03 -0.04 | 0.01 0.00 | 0.92 0.94", "Ga3 | 2.13 -2.13 0.69 | 0.03 -0.03 0.00 | 0.01 0.00 | 0.92 0.94"]}, "curves_in_HSE06": {"columns": "x | Q in u½Å | the cell's energy in eV above its own minimum, of S_As–Si_Ga(+1) | of S_As–Si_Ga(0). Brackets mark a point that the curve leaves out, as one charge's electrons are changing their state there or before it, and a dash one that wasn't obtained.", "points": ["-2.18 | -8.59 | 2.004 | –", "-1.61 | -6.37 | 1.095 | –", "-1.05 | -4.14 | 0.527 | (1.106)", "-0.49 | -1.93 | 0.135 | (0.697)", "0.00 | 0.00 | 0.000 | 0.356", "0.20 | 0.79 | 0.024 | 0.235", "0.40 | 1.58 | 0.094 | 0.135", "0.60 | 2.37 | 0.206 | 0.061", "0.80 | 3.16 | 0.356 | 0.016", "1.00 | 3.95 | 0.540 | 0.000", "1.56 | 6.17 | (1.202) | 0.137", "2.13 | 8.39 | (1.824) | 0.634", "2.60 | 10.24 | – | 1.445", "3.04 | 12.00 | – | 2.613"]}, "host_crystal": {"primitive_cell_Å": ["2.8340 -2.8341 0.0000", "-2.8340 0.0000 -2.8340", "2.8340 2.8341 0.0000"], "supercell_matrix": [[3, 6, 3], [3, 0, 3], [3, 0, -3]], "nearest_image_Å": 17, "means_over_directions_in_r²SCAN": {"optical_permittivity": 11.67, "static_permittivity": 13.6, "mean_longitudinal_optical_phonon_meV": 36}, "masses_of_one_band_and_valley_in_HSE06": {"electron": {"density_of_states": 0.061, "harmonic_mean": 0.061}, "hole": {"density_of_states": 0.58, "harmonic_mean": 0.13}}}, "notes_on_the_results": {"notes_with_values_in_HSE06_unless_they_name_another_method": ["In the search for starts this pair at +1 lay above its separated parts at every Fermi level, so there it isn't bound, and would last only while they can't move.", "In this host bonds that should be equal can come out slightly unequal. "]}, "run_times": ["HSE06 relaxation and search for lower electronic states in our DFT code, 3 runs (216 atoms): 28 to 38 s each on one H100.", "HSE06 in our DFT code: both charges' relaxations, the points of both curves, and the searches for lower electronic states (216 atoms): 277 s on one H100.", "HSE06 relaxation of the perfect supercell, and band edges in the primitive cell, in our DFT code (216 atoms): 13 s on one H200.", "HSE06 electron–phonon couplings with the band edges in our DFT code (216 atoms): 180 s on one H100.", "DD-r²SCAN in our DFT code: both charges' relaxations, the points of both curves, and the searches for lower electronic states (216 atoms): 410 s on one H100.", "DD-r²SCAN relaxation of the perfect supercell, and band edges in the primitive cell, in our DFT code (216 atoms): 17 s on one H100.", "HISS in our DFT code: both charges' relaxations, the points of both curves, and the searches for lower electronic states (216 atoms): 286 s on one H100.", "HISS relaxation of the perfect supercell, and band edges in the primitive cell, in our DFT code (216 atoms): 24 s on one H100.", "r²SCAN in our DFT code: both charges' relaxations, the points of both curves, and the searches for lower electronic states (216 atoms): 2,019 s on 32 vCPUs (AMD EPYC 9755).", "r²SCAN relaxation of the perfect supercell, and band edges in the primitive cell, in our DFT code (216 atoms): 34 s on 32 vCPUs (AMD EPYC)."]}